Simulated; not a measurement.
{"material": "amorphous Ge₄₁S₂₂Te₂₀Se₁₇", "family": "selector and phase-change alloys", "design": {"base": "Ge", "second": "S", "second_percent": 22, "third": "Te", "third_percent": 20, "fourth": "Se", "fourth_percent": 17}, "nominal_atomic_percent": {"Ge": 41.0, "S": 22.0, "Se": 17.0, "Te": 20.0}, "method": "A learned potential (a NEP) cooled 6 melts of about 100 atoms (starting temperature 1200 K) at 0.7 K/ps, under 0.3 GPa, and another, PET-MAD, annealed them. r²SCAN+rVV10 then relaxed each glass's atoms and volume at 0 K. The melts were cooled under a load, which was chosen to bring six trial glasses near their measured densities. So fast a quench leaves more disorder than a real glass has, and the composition may really crystallise or unmix. VASP then calculated the cells in r²SCAN+rVV10 at one k-point, without spin. A cell counts as relaxed if no force is over 0.15 eV/Å. A learned potential proposes how the ions follow a strain or a field, and directions in which it slides are pinned. That can leave one cell's modulus a fifth too high. The moduli are Voigt's averages, an upper bound. Neighbours are counted within 0.4 Å of the sum of their covalent radii but not across four-membered rings, and their means are over the atoms. The mean bond length averages each kind of bond's median. The formation energy is from the elements' crystals and molecules, whose runs had their own cutoff and k-meshes, with no correction. The electrons' responses are plain r²SCAN's. The spectrum is of independent electrons on a finer mesh, with the empty bands raised by HSE06's shift. Tauc's line is fitted where α is 100,000 to 400,000 per cm. The index is at 1550 nm, from that spectrum alone. The index leaves out the defects' absorption, below the Tauc gap or under 0.25 eV in r²SCAN. A nearly gapless cell's index can be a fifth from the others'.", "check_against_measurements": {"summary": "Against measurements on chalcogenide films and glasses, this method's mean error, and its root-mean-square error in a change, were: density 3% low and 4% (32 cases, and 1 with no value); Young's modulus 14% low and 20% (32 cases); index 7% high and 11% (18 cases); dielectric constant κ 4% high and 24% (8 cases, and 2 with no value); Tauc gap 22% low and 29% (27 cases). Over amorphous materials of all sorts, they were 1% high and 2% for 50 bond lengths, and 1% high and 13% for 53 coordination numbers. Between like materials the Tauc gap did no better than predicting no change. There were too few cases to judge dielectric constant κ. No formation energy or thermal conductivity was compared.", "properties": {"density": {"bar": "met", "least_change_taken_as_resolved": "10%"}, "Young's modulus": {"bar": "missed, with an error in a change of 20%, against a bar of 13% and 44% for predicting no change", "least_change_taken_as_resolved": "22%"}, "refractive index": {"bar": "missed, with an error in a change of 11%, against a bar of 3.5% and 22% for predicting no change", "least_change_taken_as_resolved": "13%"}, "mean bond length": {"bar": "missed, with an error in a change of 2.7% among films, against a bar of 2% and 22% for predicting no change", "least_change_taken_as_resolved": "4%"}, "mean coordination number": {"bar": "missed, with an error in a change of 13% (15% among films), against a bar of 10% and 69% for predicting no change", "least_change_taken_as_resolved": "17%"}}, "failed": {"Tauc gap, between like materials": "an error in a change of 29%, against a bar of 9% and 24% for predicting no change"}}, "remarks": ["Tauc's line is fitted to the cells' mean r²SCAN spectrum of independent electrons, raised by that much, where α is 100,000 to 400,000 cm⁻¹."], "density_g_per_cm3": {"mean": 4.408, "standard_error": 0.04, "cells": 6}, "youngs_modulus_gpa": {"mean": 26.249, "standard_error": 1.82, "cells": 6}, "refractive_index": {"mean": 3.153, "standard_error": 0.059, "cells": 4}, "static_dielectric_constant": {"mean": 14.727, "standard_error": 0.618, "cells": 4}, "tauc_gap_ev": {"mean": 0.98, "standard_error": 0.027, "cells": 4}, "mean_coordination": {"mean": 2.797, "standard_error": 0.015, "cells": 6}, "mean_bond_length_angstrom": {"mean": 2.447, "standard_error": 0.004, "cells": 6}, "formation_energy_ev_per_atom": {"mean": -0.122, "standard_error": 0.003, "cells": 6}, "reuss_lower_bound_on_youngs_modulus_gpa": 24.324, "neighbours": {"Ge": {"Ge": {"number": 0.537, "median_distance_angstrom": 2.533}, "S": {"number": 1.146, "median_distance_angstrom": 2.264}, "Se": {"number": 0.894, "median_distance_angstrom": 2.396}, "Te": {"number": 1.073, "median_distance_angstrom": 2.652}}, "S": {"Ge": {"number": 2.136, "median_distance_angstrom": 2.264}}, "Se": {"Ge": {"number": 2.157, "median_distance_angstrom": 2.396}}, "Te": {"Ge": {"number": 2.2, "median_distance_angstrom": 2.652}, "Te": {"number": 0.117, "median_distance_angstrom": 2.871}}}, "spectrum": {"note": "Near and below the gap it includes the defect states that so fast a quench leaves.", "photon_energy_ev": [0.5, 1.0, 1.5, 2.0, 2.5, 3.0, 3.5, 4.0], "epsilon_2": [0.0, 0.999, 2.774, 4.521, 6.018, 7.491, 8.529, 9.345]}, "notes_on_the_results": {"remarks": ["HSE06's highest filled and lowest empty levels at Γ, which may be a defect's, lie 0.99, 0.93, 1.12, 0.92 eV apart in the cells. It puts the six levels on each side of the gap 0.41 eV further apart, on average, than r²SCAN does.", "The cells' own indices are 3.084, 3.322, 3.070, 3.129, and those cells' mean density is 4.348 g/cm³."]}, "run_times": ["melt and quench on a learned NEP in LAMMPS, and an anneal on PET-MAD-S 1.6, 6 runs (100 atoms): 1,096 to 1,120 s each on 4 vCPUs (AMD EPYC).", "r²SCAN+rVV10 relaxation in VASP, 6 runs (100 atoms): 452 to 2,426 s each on 16 vCPUs (AMD EPYC, Intel Xeon).", "r²SCAN response to a field in VASP, 4 runs (100 atoms): 2,675 to 3,487 s each on 16 vCPUs (AMD EPYC).", "r²SCAN+rVV10 force constants in VASP, 4 runs (100 atoms): 378 to 1,926 s each on 16 vCPUs (AMD EPYC, Intel Xeon).", "r²SCAN+rVV10 elastic constants in VASP, 6 runs (100 atoms): 861 to 1,587 s each on 16 vCPUs (AMD EPYC).", "HSE06 levels in VASP, 4 runs (100 atoms): 173 to 272 s each on 16 vCPUs (AMD EPYC, Intel Xeon).", "r²SCAN optical spectrum in VASP, 4 runs (100 atoms): 350 to 796 s each on 16 vCPUs (AMD EPYC, Intel Xeon)."]}